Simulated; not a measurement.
{"property": "hyperfine couplings of a paramagnetic defect, as ESR and ENDOR would see them", "host": "hafnon, HfSiO₄", "formula": "HfSiO4", "defect": "Si on a site of Hf next to Si on a site of Hf", "symbol": "Si_Hf–Si_Hf", "charge": 2, "spin_S": "1", "method": "Every coupling is calculated by DFT, and not measured, in the plane-wave PAW program VASP 6.6.1 (a patched build), with the tensors as in Szász, Hornos, Marsman and Gali (Phys. Rev. B 88, 075202). Each is under its method's name: the screened hybrid HSE06; DD-PBE0, an unscreened hybrid with a share of 1/ε∞ = 0.269 of exact exchange (with ε∞ from r²SCAN in our DFT code); the meta-GGA r²SCAN; or the GGA PBEsol. With less exact exchange a trapped carrier tends to spread further. The cell has 180 sites, on r²SCAN's lattice from our DFT code, with the Γ point alone, a cutoff of 400 eV and the PAW files Hf_sv, O and Si_GW. The starting structure and the spin came from an earlier search over sites, shapes and spins, in r²SCAN and HSE06 in our DFT code. HSE06 relaxed it at that spin, aiming at forces under 0.05 eV/Å. Each method was then made self-consistent at that one structure and spin, from HSE06's orbitals. The contact term includes VASP's perturbative term for the core's polarisation at O, which VASP finds with a GGA's potential in every method. It leaves out the frozen core's polarisation at Hf and Si. No quadrupole coupling is given for Hf, as the field gradient there depends too much on the PAW file or on spin–orbit coupling. No zero-field splitting is given, since this method can't give one for spins on heavier atoms or on separate anions. The calculation is scalar-relativistic, with no spin–orbit coupling, and so has no g shift and no orbital term. It has no vibrations either. Nuclear spins, moments and abundances are from EasySpin's table, after Stone (IAEA INDC(NDS)-0658 and 0650).", "lab_check": "For nuclei other than transition-metal guests' own, the method passed its check against 73 measured couplings of 45 centres: HSE06's median error in a coupling's size was 7%, with 65 within 30%. DD-PBE0's was 7%, r²SCAN's 10% and PBEsol's 19%. HSE06's median error in 16 measured quadrupole couplings' sizes was 8%, and 58 of 71 centres had the point group of their source's model. Signs weren't checked, and many of the measured values were read from abstracts or from others' tables. Another 8 measured centres have no finished calculation.", "known_error": "In tests in HSE06 on a few centres, the largest coupling of the atom with the most spin changed by up to 7% in a cell twice as large (5 centres, in SiC, AlN, Si₃N₄ and HfO₂), by up to 3% with a higher cutoff and finer grids (9 centres), and by under 1% when relaxed further (10). In the first two of those tests, weaker couplings changed by up to 11% and 6%. All of those were at the Γ point. For five more centres in smaller cells of InGaZnO₄, In₂O₃ and ZnO, three of them at a mean-value point, the higher cutoff and finer grids changed none by over 4%. In narrower gaps the spin reaches further, and the errors are larger: for Se⁺ in Si, in PBEsol, 512 sites on a mesh changed the nearest Si's coupling by about 20%, and a weaker one by over a factor of two. Each PAW file was tested on a few small radicals or free ions, against all-electron X2C in PySCF in the same functional, with the coupling's operator by our own code. Each isotope below has VASP's error in a for the worst test with s-like spin, and for the worst with pure p or d spin, whose a comes from polarisation alone, where there was such a test. Those errors are percentages of the all-electron HSE06 value, and a positive one lies on the side away from zero. With p or d spin, much of r²SCAN's and PBEsol's difference from HSE06 in a is this error in the core's treatment, so b and the atoms' spins compare the functionals more fairly. The field gradients weren't tested in that way. Quadrupole couplings of B, Zn, Ga, Ge and In may be somewhat off. Searching 61 defects again, with three times the random moves, found a lower state at 7 of their 183 stable charges (4%).", "definitions": "Couplings are for H = S·A·I, with the state's whole spin S, and include the sign of the isotope's magnetic moment. The isotropic part a is the contact term. The axial part b is half of the dipolar principal value of largest size, so an axial tensor has a + 2b along its axis and a − b across it. At g = 2, 28.0 MHz splits a line by 1 mT. Vzz is the electric field gradient's principal value of largest size, and η is |Vxx − Vyy|/|Vzz|. In the methods other than HSE06, b and Vzz are from the principal values whose axes lie nearest to HSE06's. An atom's spin is the net spin, in electrons, of all the space that is nearer to it than to any other atom, so a vacancy's is shared among its neighbours. The parts by angular momentum are those within its PAW sphere, which misses much of a diffuse orbital and can take in some of a neighbour's. Places are in Å from the defect's middle. They and the axes are in the Cartesian frame of the primitive cell below. A small v is a vacancy.", "structure_in_HSE06": {"in_words": "One Si lies between the sites, with 4 O at 1.60 to 1.71 Å. One Si lies between the sites, with 4 O at 1.60 to 1.68 Å. An 8-fold site of Hf is empty, 1.85 Å from the Si and 2.11 Å from the Si. An 8-fold site of Hf is empty, 5.05 Å from the Si and 2.03 Å from the Si. The two empty sites are 3.61 Å apart. Those two atoms are 3.90 Å apart. A host's atom between the sites, with an empty site beside it, has sometimes just swung aside, with its bonds whole.", "atoms_as_element_x_y_z_spin": ["Si -2.08 1.28 0.98 0.00", "Si 0.72 -1.10 -0.34 0.00", "O -3.09 0.04 0.90 0.00", "O 0.32 -0.23 -1.63 0.00", "O 1.06 -0.22 0.95 0.00", "O -1.03 1.87 -0.08 0.00", "O -1.16 1.17 2.33 0.00", "O 2.01 -2.14 -0.56 0.00", "O -0.59 -2.11 -0.09 0.00", "O -2.89 2.74 1.31 0.00", "O 4.39 -0.07 -1.53 0.90", "O 2.33 2.07 -0.75 0.03", "O 2.37 -1.43 -3.10 0.05", "O -2.32 -0.07 -1.61 0.00", "O -1.02 -1.44 2.48 0.00", "O 2.44 1.20 -3.17 0.82", "O 3.70 -0.13 1.03 0.00", "Hf -0.77 3.46 2.04 0.00", "O -4.31 1.94 -0.69 0.00", "Si -4.39 -0.09 1.98 0.00", "Si 2.29 -3.42 0.47 0.00", "Si -0.92 -3.41 -1.09 0.00", "Si -4.29 3.13 0.38 0.00"]}, "spin_on_all_atoms_by_element": {"HSE06": {"Hf": -0.02, "O": 2.03, "Si": -0.01}, "DD-PBE0": {"Hf": -0.02, "O": 2.03, "Si": -0.01}, "r²SCAN": {"Hf": -0.02, "O": 2.04, "Si": -0.02}, "PBEsol": {"Hf": -0.02, "O": 2.04, "Si": -0.01}}, "isotopes": {"²⁹Si": {"I": "1/2", "γ/2π_MHz/T": -8.465, "natural_abundance_percent": 4.6832, "tests_on_radicals": {"with s-like spin": {"all_electron_a_in_HSE06_MHz": -416, "VASP's_error_percent": {"HSE06": 1, "r²SCAN": -5, "PBEsol": 2}}, "with pure p spin": {"all_electron_a_in_HSE06_MHz": -145, "VASP's_error_percent": {"HSE06": 3, "r²SCAN": -15, "PBEsol": 8}}, "VASP's_error_in_b_in_HSE06_percent": -1}}, "¹⁷O": {"I": "5/2", "γ/2π_MHz/T": -5.774, "Q_barn": -0.0256, "natural_abundance_percent": 0.038, "tests_on_radicals": {"with s-like spin": {"all_electron_a_in_HSE06_MHz": -275, "VASP's_error_percent": {"HSE06": 3, "r²SCAN": 15, "PBEsol": 6}}, "with pure p spin": {"all_electron_a_in_HSE06_MHz": -58.8, "VASP's_error_percent": {"HSE06": 5, "r²SCAN": 69, "PBEsol": 19}}, "VASP's_error_in_b_in_HSE06_percent": 2}}, "¹⁷⁷Hf": {"I": "7/2", "γ/2π_MHz/T": 1.728, "Q_barn": 3.37, "natural_abundance_percent": 18.6, "tests_on_radicals": {"with pure d spin": "none", "with s-like spin": {"all_electron_a_in_HSE06_MHz": 511, "VASP's_error_percent": {"HSE06": 10, "r²SCAN": 10, "PBEsol": 12}}, "VASP's_error_in_b_in_HSE06_percent": -7}}}, "about_the_shells": "No symmetry was imposed on the runs. The approximate point group has those of the crystal's operations that keep the nearby atoms within 0.07 Å (0.2 Å in a flexible network, if its bonds match), and the main spins and their couplings within 15%, in HSE06 or on a mesh if one was run. Spins and tensors are averaged over it, since the supercell and its k-point often have less symmetry than the defect. Where they split like nuclei by more than that, the group found is too low. A shell is the nuclei of one element that lie about as far from the defect's middle and whose principal values match within about 5% of the largest, by symmetry or by chance. Its values are their mean, and its place, neighbours and axis are those of one of them. Only the defect's own atoms, those with the most spin and the most strongly coupled are given, and none that lies nearly as close to the defect's image in the next cell. The values are for one frozen structure, whose spin can be gathered on fewer atoms than ESR finds. A real centre that hops or tunnels between like distortions shows their average, and one on another of the host's sites may differ.", "approximate_point_group": "C1", "shells": [{"nucleus": "²⁹Si", "count": 1, "role": "the defect's own", "place_Å": "0.72 -1.10 -0.34", "from_the_nearest_atom_with_the_most_spin_Å": 3.99, "neighbours": "4 O at 1.60 to 1.68 Å", "spin_on_each_atom": {"HSE06": 0.0, "DD-PBE0": 0.0, "r²SCAN": 0.0, "PBEsol": 0.0}, "isotropic_a_MHz": {"HSE06": 0.11, "DD-PBE0": 0.1, "r²SCAN": 0.14, "PBEsol": 0.17}, "axial_b_MHz": {"HSE06": -0.18, "DD-PBE0": -0.18, "r²SCAN": -0.17, "PBEsol": -0.15}, "principal_values_in_HSE06_MHz": [0.34, -0.24, 0.23], "axis_of_b_in_HSE06": "0.72 0.42 -0.56"}, {"nucleus": "²⁹Si", "count": 1, "role": "the defect's own", "place_Å": "-2.08 1.28 0.98", "from_the_nearest_atom_with_the_most_spin_Å": 7.06, "neighbours": "4 O at 1.60 to 1.71 Å", "spin_on_each_atom": {"HSE06": 0.0, "DD-PBE0": 0.0, "r²SCAN": 0.0, "PBEsol": 0.0}, "isotropic_a_MHz": {"HSE06": 0.0, "DD-PBE0": -0.01, "r²SCAN": -0.01, "PBEsol": 0.01}, "axial_b_MHz": {"HSE06": -0.05, "DD-PBE0": -0.05, "r²SCAN": -0.05, "PBEsol": -0.05}, "principal_values_in_HSE06_MHz": [-0.11, 0.07, 0.04], "axis_of_b_in_HSE06": "0.81 0.03 -0.58"}, {"nucleus": "¹⁷O", "count": 1, "place_Å": "2.44 1.20 -3.17", "from_the_nearest_atom_with_the_most_spin_Å": 2.84, "neighbours": "1 Si at 1.67 Å and 1 Hf at 2.16 Å", "spin_on_each_atom": {"HSE06": 0.824, "DD-PBE0": 0.836, "r²SCAN": 0.741, "PBEsol": 0.622}, "spin_in_its_sphere_in_HSE06": {"s": 0.013, "p": 0.67}, "isotropic_a_MHz": {"HSE06": -28.4, "DD-PBE0": -29.2, "r²SCAN": -49.4, "PBEsol": -14.8}, "core's_part_of_a_in_HSE06_MHz": 53.1, "axial_b_MHz": {"HSE06": -62.9, "DD-PBE0": -63.8, "r²SCAN": -57.0, "PBEsol": -44.0}, "principal_values_in_HSE06_MHz": [-154, 35.3, 33.8], "axis_of_b_in_HSE06": "-0.19 -0.46 0.87", "quadrupole_coupling_eQVzz/h_MHz": {"HSE06": -13.6, "DD-PBE0": -13.8, "r²SCAN": -11.8, "PBEsol": -8.29}, "η_in_HSE06": 0.64}, {"nucleus": "¹⁷O", "count": 1, "role": "the one with the most spin in HSE06", "place_Å": "4.39 -0.07 -1.53", "neighbours": "1 Si at 1.70 Å and 1 Hf at 2.36 Å", "spin_on_each_atom": {"HSE06": 0.897, "DD-PBE0": 0.905, "r²SCAN": 0.829, "PBEsol": 0.661}, "spin_in_its_sphere_in_HSE06": {"s": 0.012, "p": 0.705}, "isotropic_a_MHz": {"HSE06": -20.2, "DD-PBE0": -20.9, "r²SCAN": -44.9, "PBEsol": -9.67}, "core's_part_of_a_in_HSE06_MHz": 55.5, "axial_b_MHz": {"HSE06": -65.6, "DD-PBE0": -66.1, "r²SCAN": -61.1, "PBEsol": -45.4}, "principal_values_in_HSE06_MHz": [-151, 46.6, 44.2], "axis_of_b_in_HSE06": "0.05 1.00 0.04", "quadrupole_coupling_eQVzz/h_MHz": {"HSE06": -14.9, "DD-PBE0": -15.1, "r²SCAN": -13.6, "PBEsol": -9.4}, "η_in_HSE06": 0.33}, {"nucleus": "²⁹Si", "count": 1, "place_Å": "5.71 -0.09 -2.59", "from_the_nearest_atom_with_the_most_spin_Å": 1.7, "neighbours": "4 O at 1.60 to 1.70 Å", "spin_on_each_atom": {"HSE06": -0.005, "DD-PBE0": -0.004, "r²SCAN": -0.009, "PBEsol": -0.006}, "spin_in_its_sphere_in_HSE06": {"s": -0.004, "p": -0.009, "d": 0.002}, "isotropic_a_MHz": {"HSE06": 16.5, "DD-PBE0": 16.5, "r²SCAN": 17.3, "PBEsol": 14.9}, "axial_b_MHz": {"HSE06": -0.47, "DD-PBE0": -0.46, "r²SCAN": -0.4, "PBEsol": -0.32}, "principal_values_in_HSE06_MHz": [17.3, 16.6, 15.5], "axis_of_b_in_HSE06": "-0.68 0.05 0.73"}, {"nucleus": "¹⁷O", "count": 1, "place_Å": "3.54 3.18 -4.45", "from_the_nearest_atom_with_the_most_spin_Å": 4.45, "neighbours": "1 Si at 1.63 Å and 2 Hf at 2.12 to 2.33 Å", "spin_on_each_atom": {"HSE06": 0.057, "DD-PBE0": 0.054, "r²SCAN": 0.07, "PBEsol": 0.08}, "spin_in_its_sphere_in_HSE06": {"s": 0.002, "p": 0.051}, "isotropic_a_MHz": {"HSE06": -5.67, "DD-PBE0": -5.73, "r²SCAN": -6.91, "PBEsol": -3.71}, "core's_part_of_a_in_HSE06_MHz": 4.2, "axial_b_MHz": {"HSE06": -5.18, "DD-PBE0": -4.97, "r²SCAN": -6.09, "PBEsol": -6.41}, "principal_values_in_HSE06_MHz": [-16.0, -0.56, -0.42], "axis_of_b_in_HSE06": "0.32 0.85 -0.42", "quadrupole_coupling_eQVzz/h_MHz": {"HSE06": -2.59, "DD-PBE0": -2.62, "r²SCAN": -2.35, "PBEsol": -2.24}, "η_in_HSE06": 0.8}, {"nucleus": "¹⁷O", "count": 1, "place_Å": "2.33 2.07 -0.75", "from_the_nearest_atom_with_the_most_spin_Å": 3.07, "neighbours": "1 Si at 1.59 Å and 1 Hf at 2.08 Å", "spin_on_each_atom": {"HSE06": 0.029, "DD-PBE0": 0.027, "r²SCAN": 0.045, "PBEsol": 0.082}, "spin_in_its_sphere_in_HSE06": {"s": 0.003, "p": 0.026}, "isotropic_a_MHz": {"HSE06": -11.8, "DD-PBE0": -11.6, "r²SCAN": -14.5, "PBEsol": -13.7}, "core's_part_of_a_in_HSE06_MHz": 1.83, "axial_b_MHz": {"HSE06": -2.06, "DD-PBE0": -1.99, "r²SCAN": -2.5, "PBEsol": 0.83}, "principal_values_in_HSE06_MHz": [-15.9, -10.4, -9.05], "axis_of_b_in_HSE06": "-0.12 0.54 0.83", "quadrupole_coupling_eQVzz/h_MHz": {"HSE06": -3.26, "DD-PBE0": -3.26, "r²SCAN": -3.08, "PBEsol": -2.66}, "η_in_HSE06": 0.12}, {"nucleus": "¹⁷⁷Hf", "count": 1, "place_Å": "2.32 3.24 -2.47", "from_the_nearest_atom_with_the_most_spin_Å": 4.01, "neighbours": "8 O at 2.08 to 2.33 Å", "spin_on_each_atom": {"HSE06": -0.01, "DD-PBE0": -0.01, "r²SCAN": -0.011, "PBEsol": -0.009}, "spin_in_its_sphere_in_HSE06": {"p": -0.001, "d": -0.01}, "isotropic_a_MHz": {"HSE06": -8.21, "DD-PBE0": -8.27, "r²SCAN": -8.5, "PBEsol": -7.03}, "axial_b_MHz": {"HSE06": -0.25, "DD-PBE0": -0.26, "r²SCAN": -0.26, "PBEsol": -0.2}, "principal_values_in_HSE06_MHz": [-8.7, -8.19, -7.73]}], "agreement_between_methods": {"about": "Each is against HSE06. The overlap is 1 − Σ|s − s′|/Σ(|s| + |s′|) over all atoms, and is 1 where their spins are the same. The counts and the mean are over the shells above that have a principal value of 5 MHz or more in HSE06, and the mean is of the changes' sizes, in the principal value whose axis lies nearest to that of HSE06's largest. DD-PBE0 has nearly HSE06's share of exact exchange in this host, so their agreement is little test.", "DD-PBE0": {"overlap_of_the_atoms'_spins": 0.99, "shells_with_the_same_sign_of_a": "6 of 6", "same_strongest_shell": true, "mean_change_in_the_largest_principal_value_percent": 1}, "r²SCAN": {"overlap_of_the_atoms'_spins": 0.92, "shells_with_the_same_sign_of_a": "6 of 6", "same_strongest_shell": false, "mean_change_in_the_largest_principal_value_percent": 11}, "PBEsol": {"overlap_of_the_atoms'_spins": 0.79, "shells_with_the_same_sign_of_a": "6 of 6", "same_strongest_shell": true, "mean_change_in_the_largest_principal_value_percent": 20}}, "host_crystal": {"space_group": "I4_1/amd", "primitive_cell_Å": ["3.2906 3.2906 2.9854", "-3.2906 -3.2906 2.9854", "3.2906 -3.2906 -2.9854"], "supercell_matrix": [[3, 1, 1], [-1, 0, 2], [-2, -3, -2]], "nearest_image_Å": 13.7}, "run_times": ["a rough start in PBEsol or PBEsol+U, an HSE06 relaxation, and the couplings in HSE06 and then in the three other methods, in VASP (180 atoms): 10,134 s on 16 vCPUs (Intel Xeon)."]}